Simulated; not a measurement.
{"material": "amorphous B₂Sr₂O₅ on InAs", "family": "amorphous insulators on silicon, germanium and other cubic channels", "design": {"channel": "InAs", "host": "B", "guest": "Sr", "share": 0.5, "nitrogen": 0}, "what": "one cell of amorphous B₂Sr₂O₅", "formula": "Sr26B26O65", "method": "Quenched from the melt with the learned potential PET-MAD, which also gave the vibrations, and relaxed with its cell in r²SCAN (our DFT code). The gap with vibrations is from one snapshot, so its difference from the gap at rest is noisy. A gap is at Γ. It passes over one filled level for every 20 anions, and up to as many empty ones that are spread over fewer than ten atoms. The optical permittivity is from r²SCAN in VASP.", "check_against_measurements": {"summary": "This method failed its check, against internal photoemission from one group on 12 channels and photoemission from seven groups on silicon. Between channels, a change in the insulator's conduction edge over the channel's valence edge was 0.68 eV off (root mean square), where 0.5 was allowed and predicting no change gives 0.70. A change of insulator was 0.69 eV off for electrons, against 0.64, and 0.87 for holes, against 0.92. Without silica, both were about twice as far off as predicting no change. Against internal photoemission, the conduction edges of insulators other than silica lay 0.5 eV too low on silicon, on average, and 0.5 eV too high on germanium. Barriers for holes were 0.7 eV too high on average, and Al₂O₃'s and HfO₂'s on silicon 0.9 to 2.3 eV too high. Nine of the alloy channels weren't compared, SiGe among them. The channel's gap, which the barrier for electrons subtracts, is unchecked, as are the density, the permittivity and the bonds.", "properties": {}}, "caveats": ["By our own rule, a cell is partly crystallised if its cations' strongest Bragg peak is over half a perfect crystal's. Glassy ones have 0.15 to 0.4 of it, and some lie between.", "The hybrid's gaps of these glasses can miss those of real films by about 2 eV either way. Silica's is 9.9 eV against a measured 8.9 (Afanas'ev and Stesmans, 2000)."], "quench_ps": 14.4, "partly_crystallised": false, "density_g_cm3": 3.422, "optical_permittivity_zz": 2.599, "gap_ev": {"r2scan": 3.945, "hse06": 4.993, "dielectric_dependent_pbe0": 6.991, "dielectric_dependent_pbe0_with_vibrations": 6.769}, "cations": {"B": {"anions_around": 2.962, "median_bond_angstrom": 1.377}, "Sr": {"anions_around": 6.769, "median_bond_angstrom": 2.572}}, "largest_force_left_ev_angstrom": 0.054, "structure_from_learned_potential": {"lattice_angstrom": [[12.147, 0.0, 0.0], [0.0, 12.147, 0.0], [0.0, 0.0, 12.147]], "sites_fractional": [["B", 0.3648, 0.6554, 0.1646], ["O", 0.6952, 0.8124, 0.8439], ["B", 0.6503, 0.0221, 0.4547], ["O", 0.2185, 0.1892, 0.1435], ["O", 0.8441, 0.8139, 0.1385], ["O", 0.6287, 0.7818, 0.336], ["O", 0.7625, 0.0864, 0.815], ["B", 0.1531, 0.2814, 0.1544], ["O", 0.9662, 0.0696, 0.669], ["B", 0.4133, 0.993, 0.9778], ["O", 0.8, 0.8243, 0.674], ["Sr", 0.5085, 0.9172, 0.2411], ["O", 0.0933, 0.8878, 0.9488], ["O", 0.518, 0.3135, 0.7376], ["Sr", 0.3483, 0.4852, 0.7934], ["O", 0.0192, 0.4752, 0.8576], ["O", 0.8007, 0.464, 0.2416], ["O", 0.9199, 0.5707, 0.3592], ["O", 0.7078, 0.366, 0.5608], ["O", 0.9647, 0.3229, 0.7424], ["O", 0.6992, 0.3134, 0.8155], ["O", 0.0693, 0.6726, 0.5591], ["O", 0.2132, 0.3774, 0.6851], ["O", 0.9359, 0.504, 0.6781], ["O", 0.9555, 0.0971, 0.8649], ["B", 0.5244, 0.6918, 0.7132], ["Sr", 0.8247, 0.2212, 0.6446], ["O", 0.2801, 0.3918, 0.9477], ["B", 0.8962, 0.5275, 0.258], ["B", 0.2193, 0.2719, 0.6467], ["Sr", 0.1361, 0.5145, 0.0369], ["Sr", 0.2085, 0.9878, 0.1008], ["Sr", 0.6296, 0.9464, 0.7169], ["O", 0.7125, 0.1782, 0.1803], ["Sr", 0.8842, 0.9474, 0.5267], ["O", 0.4809, 0.0709, 0.6189], ["B", 0.6044, 0.1788, 0.2121], ["Sr", 0.8512, 0.6274, 0.0048], ["O", 0.2297, 0.641, 0.7792], ["O", 0.827, 0.2237, 0.9406], ["Sr", 0.8294, 0.0072, 0.217], ["B", 0.1377, 0.9008, 0.8462], ["B", 0.771, 0.3217, 0.9071], ["O", 0.0993, 0.988, 0.7823], ["Sr", 0.0354, 0.6624, 0.7701], ["O", 0.4544, 0.7061, 0.1774], ["O", 0.2144, 0.8342, 0.8016], ["O", 0.0787, 0.3117, 0.0734], ["Sr", 0.5324, 0.7817, 0.9689], ["O", 0.117, 0.8034, 0.1205], ["B", 0.972, 0.434, 0.7628], ["O", 0.3472, 0.0369, 0.4758], ["O", 0.1624, 0.0007, 0.2957], ["B", 0.5828, 0.2888, 0.825], ["B", 0.7165, 0.8312, 0.3772], ["B", 0.0018, 0.049, 0.7705], ["Sr", 0.0579, 0.3952, 0.5435], ["B", 0.6649, 0.4637, 0.5122], ["B", 0.7335, 0.807, 0.1163], ["O", 0.4992, 0.9817, 0.8999], ["O", 0.1744, 0.5343, 0.4517], ["Sr", 0.9913, 0.7477, 0.2626], ["B", 0.8462, 0.1313, 0.8685], ["B", 0.4487, 0.0374, 0.5166], ["O", 0.5377, 0.0098, 0.4406], ["O", 0.9196, 0.1884, 0.2831], ["Sr", 0.7218, 0.5077, 0.7461], ["O", 0.7018, 0.0883, 0.5271], ["O", 0.9597, 0.5479, 0.1648], ["O", 0.9748, 0.9424, 0.3293], ["O", 0.4074, 0.9243, 0.0669], ["O", 0.1988, 0.2476, 0.5377], ["O", 0.5242, 0.1206, 0.1621], ["O", 0.2811, 0.5946, 0.1635], ["O", 0.3573, 0.729, 0.8996], ["O", 0.5344, 0.5996, 0.7622], ["Sr", 0.2493, 0.1746, 0.353], ["Sr", 0.1253, 0.286, 0.8711], ["O", 0.6709, 0.9043, 0.1126], ["Sr", 0.3888, 0.2675, 0.0572], ["Sr", 0.8908, 0.3261, 0.1189], ["Sr", 0.7603, 0.3129, 0.3613], ["O", 0.686, 0.562, 0.5605], ["O", 0.4084, 0.3025, 0.3857], ["Sr", 0.1723, 0.0442, 0.5879], ["Sr", 0.8552, 0.6477, 0.5395], ["O", 0.5464, 0.2387, 0.9173], ["O", 0.168, 0.3459, 0.2472], ["O", 0.9289, 0.2534, 0.4685], ["O", 0.8272, 0.6734, 0.7997], ["O", 0.7889, 0.417, 0.9558], ["O", 0.6072, 0.4503, 0.4169], ["O", 0.2329, 0.1855, 0.7208], ["O", 0.5143, 0.7842, 0.6689], ["O", 0.0442, 0.1042, 0.4132], ["B", 0.9633, 0.185, 0.3859], ["B", 0.0847, 0.7888, 0.0169], ["O", 0.7147, 0.9568, 0.3825], ["O", 0.0709, 0.8741, 0.5469], ["Sr", 0.5318, 0.2642, 0.5397], ["O", 0.5767, 0.2432, 0.3069], ["B", 0.2724, 0.7301, 0.8313], ["O", 0.156, 0.7361, 0.4186], ["B", 0.0628, 0.0095, 0.3395], ["B", 0.4821, 0.3146, 0.3013], ["Sr", 0.6452, 0.0778, 0.9997], ["B", 0.0984, 0.778, 0.5116], ["O", 0.8133, 0.7909, 0.4117], ["O", 0.686, 0.7055, 0.0949], ["O", 0.3377, 0.0766, 0.9648], ["O", 0.0429, 0.6966, 0.9701], ["B", 0.1388, 0.6323, 0.4709], ["Sr", 0.6326, 0.5929, 0.2661], ["O", 0.4662, 0.3827, 0.2152], ["Sr", 0.3007, 0.4614, 0.3195], ["B", 0.7743, 0.772, 0.7741], ["Sr", 0.4071, 0.1376, 0.7915]]}, "structure_after_r2scan": {"lattice_angstrom": [[12.25, 0.258, -0.025], [0.258, 11.869, 0.096], [-0.025, 0.096, 12.018]], "sites_fractional": [["B", 0.3591, 0.6671, 0.0752], ["O", 0.684, 0.7892, 0.8274], ["B", 0.6565, 0.0198, 0.4562], ["O", 0.2105, 0.1724, 0.1486], ["O", 0.8521, 0.811, 0.1383], ["O", 0.6414, 0.7735, 0.3292], ["O", 0.7594, 0.0788, 0.818], ["B", 0.163, 0.2782, 0.1367], ["O", 0.9661, 0.0647, 0.6695], ["B", 0.4137, 0.9975, 0.9803], ["O", 0.793, 0.8264, 0.6645], ["Sr", 0.5226, 0.9245, 0.2481], ["O", 0.089, 0.8989, 0.9669], ["O", 0.51, 0.3318, 0.7387], ["Sr", 0.3381, 0.4647, 0.7807], ["O", 0.014, 0.4769, 0.8584], ["O", 0.7996, 0.4685, 0.2365], ["O", 0.9275, 0.5391, 0.3706], ["O", 0.7011, 0.3762, 0.5655], ["O", 0.9384, 0.322, 0.7655], ["O", 0.6901, 0.3153, 0.8167], ["O", 0.097, 0.6504, 0.5605], ["O", 0.1955, 0.3794, 0.6716], ["O", 0.9463, 0.499, 0.6696], ["O", 0.9511, 0.0882, 0.8672], ["B", 0.496, 0.7085, 0.7215], ["Sr", 0.8229, 0.2252, 0.6457], ["O", 0.2796, 0.3503, 0.9217], ["B", 0.8989, 0.5168, 0.2618], ["B", 0.2027, 0.2712, 0.634], ["Sr", 0.1371, 0.5037, 0.0276], ["Sr", 0.2194, 0.9712, 0.1204], ["Sr", 0.6248, 0.952, 0.7155], ["O", 0.7153, 0.1833, 0.1838], ["Sr", 0.8881, 0.9461, 0.5242], ["O", 0.4836, 0.0898, 0.6219], ["B", 0.6104, 0.1849, 0.2205], ["Sr", 0.8602, 0.6216, 0.001], ["O", 0.2337, 0.6229, 0.8512], ["O", 0.8177, 0.2167, 0.9446], ["Sr", 0.8401, 0.008, 0.2117], ["B", 0.1365, 0.9, 0.8652], ["B", 0.7644, 0.3205, 0.907], ["O", 0.1005, 0.9783, 0.7856], ["Sr", 0.0452, 0.6577, 0.7701], ["O", 0.4549, 0.68, 0.1303], ["O", 0.2154, 0.8211, 0.8357], ["O", 0.074, 0.3024, 0.0687], ["Sr", 0.5436, 0.7871, 0.9746], ["O", 0.1128, 0.7967, 0.1336], ["B", 0.9644, 0.4329, 0.7651], ["O", 0.3566, 0.0488, 0.4752], ["O", 0.1718, 0.0029, 0.3204], ["B", 0.5745, 0.2982, 0.8267], ["B", 0.726, 0.824, 0.3712], ["B", 0.0006, 0.0414, 0.7719], ["Sr", 0.0539, 0.4144, 0.515], ["B", 0.6582, 0.4787, 0.5163], ["B", 0.7433, 0.8079, 0.1135], ["O", 0.4981, 0.9892, 0.9001], ["O", 0.2003, 0.5308, 0.4277], ["Sr", 0.9905, 0.7343, 0.27], ["B", 0.8413, 0.1241, 0.8709], ["B", 0.4552, 0.0471, 0.5214], ["O", 0.5452, 0.004, 0.4522], ["O", 0.923, 0.1932, 0.2869], ["Sr", 0.6964, 0.5199, 0.7588], ["O", 0.7088, 0.0866, 0.5259], ["O", 0.9646, 0.5408, 0.1715], ["O", 0.9862, 0.936, 0.325], ["O", 0.4224, 0.9337, 0.0764], ["O", 0.1834, 0.2477, 0.524], ["O", 0.5289, 0.1288, 0.1728], ["O", 0.2823, 0.5972, 0.1058], ["O", 0.3396, 0.7361, 0.9731], ["O", 0.5032, 0.6132, 0.7723], ["Sr", 0.2595, 0.1896, 0.3499], ["Sr", 0.1131, 0.267, 0.8675], ["O", 0.6794, 0.909, 0.1098], ["Sr", 0.3834, 0.2674, 0.0668], ["Sr", 0.8889, 0.3206, 0.1168], ["Sr", 0.7619, 0.3233, 0.3666], ["O", 0.6745, 0.5764, 0.5705], ["O", 0.4106, 0.3235, 0.3751], ["Sr", 0.1735, 0.0368, 0.578], ["Sr", 0.8495, 0.6424, 0.5477], ["O", 0.5379, 0.2479, 0.9196], ["O", 0.2152, 0.3637, 0.1909], ["O", 0.9266, 0.2591, 0.4734], ["O", 0.8371, 0.6683, 0.7857], ["O", 0.7805, 0.4175, 0.9557], ["O", 0.6055, 0.4686, 0.4171], ["O", 0.2195, 0.1811, 0.7085], ["O", 0.4843, 0.8047, 0.6782], ["O", 0.0326, 0.0946, 0.4262], ["B", 0.9607, 0.1851, 0.3935], ["B", 0.0774, 0.7923, 0.0294], ["O", 0.7171, 0.954, 0.3781], ["O", 0.0693, 0.8557, 0.5659], ["Sr", 0.5285, 0.2799, 0.5378], ["O", 0.5838, 0.2476, 0.3186], ["B", 0.2628, 0.7216, 0.8898], ["O", 0.165, 0.7391, 0.4207], ["B", 0.067, 0.0059, 0.3483], ["B", 0.4928, 0.3278, 0.2996], ["Sr", 0.641, 0.0866, 0.0024], ["B", 0.1074, 0.7648, 0.5199], ["O", 0.825, 0.7851, 0.4055], ["O", 0.6975, 0.7072, 0.087], ["O", 0.3265, 0.0716, 0.964], ["O", 0.0367, 0.706, 0.9723], ["B", 0.1629, 0.6266, 0.4626], ["Sr", 0.6186, 0.5858, 0.2374], ["O", 0.4918, 0.3945, 0.2077], ["Sr", 0.3248, 0.5004, 0.2749], ["B", 0.7724, 0.7644, 0.7613], ["Sr", 0.3921, 0.1557, 0.797]]}, "run_times": ["r²SCAN and HSE06 on the channel's crystal in our DFT code (8 atoms): 52 s on 16 vCPUs (AMD EPYC).", "melt, quench and vibrations of the glass with PET-MAD, 6 runs (117 atoms): 2,378 to 2,568 s each on 4 vCPUs (AMD EPYC).", "r²SCAN relaxation of the glass in our DFT code, 6 runs (117 atoms): 240 to 799 s each on 16 vCPUs (AMD EPYC, Intel Xeon).", "levels of the glass in our DFT code, once with HSE06 and twice with dielectric-dependent PBE0, 6 runs (117 atoms): 255 to 711 s each on 16 vCPUs (AMD EPYC, Intel Xeon).", "melt and quench of the insulator on the channel with PET-MAD, 10 runs (271 atoms): 729 to 1,954 s each on 16 vCPUs (AMD EPYC, Intel Xeon).", "r²SCAN relaxation of the stack in our DFT code, 10 runs (271 atoms): 313 to 844 s each on 16 vCPUs (AMD EPYC, Intel Xeon)."]}